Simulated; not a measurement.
{"formula": "La2Ir4Ge3Sb", "space_group": "P-4m2", "property": "electric field gradients and quadrupole couplings", "method": {"name": "r²SCAN", "program": "dft", "known_error": "These runs use's own PAW data, which differ from the ground state's."}, "notes": ["The gradients are for atoms at rest. Vzz is the tensor's principal value of largest size. A coupling is the size of eQVzz/h, for the isotope's tabulated quadrupole moment Q (Stone, IAEA, INDC(NDS)-0833, 2021). A site's number counts its element's sites in the structure's order.", "Spin–orbit coupling is left out, which can move the gradients at and beside Ir and Sb. In our tests it moved some heavy elements' by next to nothing, and Bi's in Bi₂Se₃ by over half."], "caution": "Some of these results are doubtful; see the notes after them.", "structure": {"cell": {"a": 4.346, "c": 10.292}, "sites": [["La", "2g", 0, 0.5, 0.2482], ["Ir", "1a", 0, 0, 0], ["Ir", "1b", 0.5, 0.5, 0], ["Ir", "2g", 0, 0.5, 0.6341], ["Ge", "1c", 0.5, 0.5, 0.5], ["Ge", "2g", 0, 0.5, 0.8736], ["Sb", "1d", 0, 0, 0.5]], "relaxed_in": "r²SCAN", "starting_structure": "a calculated one from the Alexandria database"}, "values": {"sites": {"La": {"Vzz_1e21_V_per_m2": 5.87, "asymmetry": 0.15, "isotope": "139La", "quadrupole_coupling_size_MHz": 29.3, "highest_NQR_line_MHz": 6.26}, "Ir1": {"Vzz_1e21_V_per_m2": 2.42, "asymmetry": 0.0, "Vzz_axis": "along c", "isotope": "191Ir", "quadrupole_coupling_size_MHz": 47.8, "highest_NQR_line_MHz": 23.9}, "Ir2": {"Vzz_1e21_V_per_m2": 2.81, "asymmetry": 0.0, "Vzz_axis": "along c", "isotope": "191Ir", "quadrupole_coupling_size_MHz": 55.5, "highest_NQR_line_MHz": 27.7}, "Ir3": {"Vzz_1e21_V_per_m2": 8.44, "asymmetry": 0.56, "Vzz_axis": "at right angles to c", "isotope": "191Ir", "quadrupole_coupling_size_MHz": 167, "highest_NQR_line_MHz": 87.5}, "Ge1": {"Vzz_1e21_V_per_m2": -7.86, "asymmetry": 0.0, "isotope": "73Ge", "quadrupole_coupling_size_MHz": 37.2, "highest_NQR_line_MHz": 6.21}, "Ge2": {"Vzz_1e21_V_per_m2": -5.3, "asymmetry": 0.02, "isotope": "73Ge", "quadrupole_coupling_size_MHz": 25.1, "highest_NQR_line_MHz": 4.18}, "Sb": {"Vzz_1e21_V_per_m2": -12.9, "asymmetry": 0.0, "isotope": "121Sb", "quadrupole_coupling_size_MHz": 170, "highest_NQR_line_MHz": 50.9}}}, "ground_state": {"method": "r²SCAN", "program": "dft", "energy_above_hull_meV_per_atom": 20, "magnetic_order": "none"}, "notes_on_the_results": {"notes": ["At Ir1, a coarser mesh of k-points changes the gradient by 6%.", "By Löwdin's projections in the DFT code, Ir1's d orbitals hold 8.08 electrons, and dxy + dx²−y² − (dxz + dyz)/2 − dz² is −0.23, with z along the axis of Vzz; Ir2's d orbitals hold 8.08 electrons, and dxy + dx²−y² − (dxz + dyz)/2 − dz² is −0.23, with z along the axis of Vzz; Ir3's d orbitals hold 8.16 electrons, and dxy + dx²−y² − (dxz + dyz)/2 − dz² is +0.05, with z along the axis of Vzz. These counts move charge from anions to cations, so they compare only between sites with like neighbours, and to about 0.03 electron. A positive imbalance makes Vzz more positive, but uneven p orbitals, which aren't counted, often outweigh it.", "The gradient at Ir1, Ir2 and Ir3 is less sure than the known error says.", "At La, Ge1, Ge2 and Sb, a coarser mesh of k-points may change the gradient by up to a quarter, or by 0.04 × 10²¹ V/m² where it is small."]}, "run_times": {"this_property": ["r²SCAN single point with electric field gradients (10 atoms, 2,000 k-points): 3.8 min on 4 vCPUs (Intel Xeon).", "r²SCAN single point with electric field gradients on a coarser k-mesh as a check (10 atoms, 968 k-points): 76 s on 4 vCPUs (Intel Xeon).", "r²SCAN single point (10 atoms, 432 k-points): 46 s on 4 vCPUs (AMD EPYC).", "Together these used 23 vCPU-minutes."]}}